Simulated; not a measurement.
{"formula": "K3SmAs2S8", "space_group": "C2/c", "property": "relaxed structure and ground state", "method": {"name": "HSEsol", "program": "our DFT code", "in_general": "The crystal is relaxed with density functional theory in our DFT code, a plane-wave PAW code, using HSEsol, a hybrid of PBEsol with a quarter of exact exchange at short range, with spin. DFT starts from a learned potential's guess (PET-MAD or PET-OMat) where that lies near the starting structure, and from the starting structure too where the guess goes far. A few collinear magnetic orders are tried wherever a moment survives, and the relaxation keeps the starting symmetry unless such an order lowers it. All this is at 0 K, for perfectly ordered crystals, without zero-point energy, spin–orbit coupling, a Hubbard U or long-range dispersion forces. Here r²SCAN relaxes each crystal first and searches its magnetic orders. HSEsol then relaxes it again on a coarser k-mesh, and its energy is corrected to the usual mesh by the change that r²SCAN shows between the two. In HSE06, where we tested it, that leaves an error of about 2 meV per atom in an insulator, and up to 20 in a metal. Where both functionals give a crystal no moments and a gap of over 0.15 eV, and r²SCAN shows that the coarser mesh displaces its structure, that is corrected in the same way.", "caveats": ["Sm's empty 4f level may really lie below the conduction band, and narrow the gap.", "Holding 4f in the core can leave false steps in formation energy against La and Lu, which keep it in the valence. We haven't measured them in HSEsol. A frozen 4f shell overstates the lanthanides' contraction. In our r²SCAN tests against measured cells, insulators' volumes were typically 2% too large with Pr or Nd and 1 to 2% too small with Dy to Tm, against 0.5% too large with Y, La or Lu.", "HSEsol keeps HSE06's screening length, which HSE06's authors chose partly by its agreement with 13 solids' measured band gaps, and this crystal may have been among them.", "Our PAW files hold the 4f electrons of Sm in the core, as those of a trivalent ion, so its 4f moments and levels are left out unless a method treats that shell by name."]}, "notes": ["Sm is calculated as trivalent, with its 4f electrons held in the core, so their moment and levels are left out. Its PAW file is pslibrary's, regenerated by Quantum ESPRESSO 7.5's atomic code with an added f projector that was set by agreement with VASP."], "values": {"volume_Å3_per_atom": 27.54, "density_g_per_cm3": 2.9, "formation_energy_eV_per_atom": -1.042, "band_gap_eV": 2.83, "least_direct_gap_eV": 2.96, "magnetic_order_without_4f_moments": "none"}, "structure": {"cell": {"a": 10.336, "b": 18.93, "c": 8.885, "beta": 117.5}, "sites": [["K", "4a", 0, 0, 0], ["K", "4e", 0, 0.2419, 0.25], ["K", "4e", 0, 0.4962, 0.25], ["Sm", "4e", 0, 0.7431, 0.25], ["As", "8f", 0.2174, 0.3753, 0.1024], ["S", "8f", 0.0148, 0.356, 0.523], ["S", "8f", 0.1844, 0.1781, 0.6556], ["S", "8f", 0.2012, 0.1732, 0.0579], ["S", "8f", 0.2462, 0.014, 0.8723]], "relaxed_in": "HSEsol", "starting_structure": "a measured one from the Crystallography Open Database", "before_relaxation": {"space_group": "C2/c", "cell": {"a": 10.374, "b": 18.823, "c": 8.848, "beta": 117.01}, "sites": [["K", "4a", 0, 0, 0], ["K", "4e", 0, 0.2362, 0.25], ["K", "4e", 0, 0.495, 0.25], ["Sm", "4e", 0, 0.743, 0.25], ["As", "8f", 0.218, 0.3769, 0.104], ["S", "8f", 0.0129, 0.3562, 0.5177], ["S", "8f", 0.1835, 0.1768, 0.6524], ["S", "8f", 0.2008, 0.1718, 0.0593], ["S", "8f", 0.2461, 0.0115, 0.8716]]}}, "measured": ["Measured at 220 K: a = 10.374 Å, b = 18.823 Å, c = 8.848 Å and β = 117.01° (Wu et al., Inorganic Chemistry, 2006; COD 4332844). The relaxed volume is 0.2% larger. In the measured cell, the relaxed fractional coordinates put every atom within 0.11 Å of its measured place."], "notes_on_the_results": {"notes": ["Relaxed K₃SmAs₂S₈: space group C2/c, 28 atoms in the primitive cell, 27.54 Å³ per atom, 2.90 g/cm³", "Neighbours: K1 has 8 S (4 at 3.12 to 3.24 and 4 at 3.79 to 3.81 Å). K2 and K3 have 8 S at 3.18 to 3.55 Å. Sm has 8 S at 2.81 to 3.06 Å. As has 4 S (1 at 2.12, 2 at 2.16 and 1 at 2.17 Å) [AsS₄ tetrahedron, angles 105 to 113°]. S1 and S2 have 1 As at 2.16 Å, 1 Sm at 2.81 to 2.84 Å and 3 K at 3.20 to 3.81 Å. S3 has 1 As at 2.17 Å, 2 Sm at 3.01 and 3.06 Å and 2 K at 3.49 and 3.79 Å. S4 has 1 As at 2.12 Å and 4 K at 3.12 to 3.28 Å. The shortest K–As distance is 3.78 Å.", "DFT ends in this structure both from the starting structure and from a learned potential's guess. Those two relaxations were in r²SCAN, from whose result HSEsol went on.", "Formation energy: −1.042 eV per atom, from bcc K (space group Im-3m), rhombohedral Sm (space group R-3m), black As (space group Cmce; HSEsol puts this form 19 meV per atom lower than grey As) and orthorhombic S₈ (space group Fddd).", "Holding 4f in the core can leave false steps in formation energy against La and Lu, which keep it in the valence. We haven't measured them in HSEsol. A frozen 4f shell overstates the lanthanides' contraction. In our r²SCAN tests against measured cells, insulators' volumes were typically 2% too large with Pr or Nd and 1 to 2% too small with Dy to Tm, against 0.5% too large with Y, La or Lu. Sm's empty 4f level may really lie below the conduction band, and narrow the gap.", "Magnetism: no moments. Sm's 4f moment is left out, since its 4f electrons are held in the core.", "r²SCAN had relaxed the crystal to 28.16 Å³ per atom.", "Band gap (HSEsol): 2.83 eV, indirect, from the zone-boundary point k = (0, 1, 0) to Γ. The least direct gap is 2.96 eV, at the zone-boundary point k = (0, 1, 0). On this structure r²SCAN's gap is 2.18 eV, and its least direct gap is 2.31 eV. Here k is in the reciprocal axes of the conventional cell."]}, "run_times": {"this_calculation": ["The learned potential PET-OMat, first guess at the structure, which DFT may not use (28 atoms): 13 s on 4 vCPUs (AMD EPYC).", "Our DFT code, r²SCAN single point, 4 runs (28 atoms): from 17 s (16 k-points, spin-polarised) to 33 s (48 k-points) on 16 vCPUs, summing to 84 s.", "Our DFT code, r²SCAN single point (28 atoms, 6 k-points): 11 s on 4 vCPUs (AMD EPYC).", "Our DFT code, r²SCAN relaxation, 2 runs (28 atoms, 6 steps): 16 s (12 k-points) and 18 s (16 k-points) on 16 vCPUs (AMD EPYC).", "Our DFT code, HSEsol relaxation (28 atoms, 6 k-points, 6 steps): 18 min on 16 vCPUs (Intel Xeon).", "Our DFT code, r²SCAN single point with band energies, 2 runs (28 atoms, 16 k-points): 17 s (bands at 10 k-points) and 44 s (bands at 44 k-points) on 16 vCPUs (Intel Xeon).", "Our DFT code, HSEsol single point (28 atoms, 12 k-points): 64 s on 32 vCPUs (AMD EPYC).", "Together these used 6.3 vCPU-hours."]}}